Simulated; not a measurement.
{"property": "core-level binding energies and their shifts (XPS)", "surface": "bare NiAl(110)", "species": "SiMe3(OH) (hydroxytrimethylsilane), adsorbed whole. Its O is bonded to 1 Al of the surface.", "structure_from": "r²SCAN+rVV10 in our DFT code relaxed it, after a search with a learned potential. It's the lowest structure found in which the adsorbate stays whole, and its reactions, which may lead lower, weren't searched for. In that functional it lies at -0.96 eV from the clean slab and the free adsorbate.", "series": ["Core levels after adsorption of trimethylsilyl compounds, Me3SiX, on bare NiAl(110), changing the group X", "Core levels after adsorption of SiMe3(OH) on bare silicides and aluminides, changing the compound"], "slab": "The slab was cut from the bulk crystal, with 4 atomic layers. The lowest 2 are held at the bulk's places. Here its cell has 32 Ni, 32 Al, Si, 3 C, 10 H and O in all, on 0.92 nm², which makes 1.08 of the added species per nm².", "definition": "A binding energy is the energy that takes one electron out of that atom's core shell, with the other electrons relaxed and the nuclei held, as in the main line of an X-ray photoelectron spectrum (XPS). It counts from the Fermi level. For a shift from a gas, the clean face's work function is added. A shift is this line less the other, so that a positive one is a higher binding energy. Its initial-state part is the change in the depth of the shell's Kohn–Sham level without a hole, and its final-state part is the rest, which is negative where the hole is better screened. Satellites, multiplets and vibrations are left out.", "method": "Plane-wave PAW DFT in VASP 6.6.1, in r²SCAN, RPBE and PBEsol, all on that one structure, with a cutoff of 450 eV, real-space projectors, Gaussian smearing of 0.15 eV, a Γ-centred 3×3 mesh, and the Coulomb kernel cut off across the vacuum. The PAW files are Ni, Al_GW, Si_GW, C, H and O. Each energy is the difference of two self-consistent total energies, with and without the hole (ΔSCF). The hole is spherical and has no spin, and the rest of the core is frozen. The runs have no spin. The electron goes to the Fermi level. Our own classical correction, for a charge and its mirror image with the calculated dipole, takes out the repulsion of the hole's periodic images. Charges are Bader's, from critic2, and count the hole's own. They're only a rough guide to a shift, since a hole makes its atom's basin swell, and the border between two atoms of one element moves easily. So a species' gain of Bader electrons overstates what the hole draws from the slab, most of all where its atom is bonded to the surface. A bond here is a distance within about 0.4 Å of the sum of two covalent radii.", "scale": "The calculation gives only differences, so each functional is made to match one measured line of each element, which no shift depends on: Si 2p3/2 at 107.1 eV in SiH4 gas (our estimate from the 107.3 eV that Ozaki et al., 2016 give for Si 2p, which we take for the doublet's centre); O 1s at 539.9 eV in H2O gas (as given by Ozaki et al., 2016); C 1s at 290.84 eV in CH4 gas (as given by Wang and Chong, 2025); Al 2p3/2 at 72.7 eV from the Fermi level in aluminium (as given by Preobrajenski et al., 2021); Ni 2p3/2 at 852.8 eV from the Fermi level in NiAl (as given by Hsu et al., 1988).", "known_errors": "Our lab check was on faces of metals, clean and with atoms or small molecules. r²SCAN missed 19 measured shifts of the substrate's own top atoms by 0.07 eV on average, or 20% of their mean size (RPBE by 0.06 eV and PBEsol by 0.06 eV), and by 0.1 at most, and had the right sign in 15 of the 15 of 0.2 eV or more. It missed 34 binding energies by 0.20 eV on average, or 0.05% (RPBE by 0.26 eV and PBEsol by 0.27 eV), and by 0.7 at most. In a change of those from one species or surface to another it missed by 0.29 eV, or 23% of the changes' mean size. That met our own marks. It had no case like this one, with such a species on this sort of substrate, so these values' errors may be larger. The scale of Al is set in a metallic crystal, and carries over to other materials less well. On such scales r²SCAN's binding energies of gases were off from measurements by -0.1 to +0.1 eV for Sn, -1.2 to -0.3 eV for Ti, -1.1 to -0.3 eV for Cr, +0.3 to +0.4 eV for Fe and +0.2 to +0.9 eV for Co (at most 0.3%), and no other element was tested. A distance between such a line and another element's has that error too, and shifts between like compounds should be surer. On the molecules by which we chose the PAW files, r²SCAN's shifts differed on average from those of all-electron PySCF, whose whole core relaxes, by 0.18 eV for Si (7%; 6 molecules; 0.11 eV in the final-state part alone), 0.03 eV for O (2%; 8 molecules; 0.05 eV in the final-state part alone), 0.05 eV for C (1%; 10 molecules; 0.03 eV in the final-state part alone), 0.15 eV for Al (6%; 6 molecules; 0.09 eV in the final-state part alone) and 0.08 eV for Ni (8%; 3 molecules; 0.23 eV in the final-state part alone). In tests on Al, Cu or Ru, a line moved by 0.02 eV on average and 0.07 at most with the holes twice as far apart, at the same coverage (6 holes, in PBEsol); by 0.01 eV on average and 0.02 at most with a finer k-mesh (6 holes, in PBEsol); by 0.04 eV on average and 0.14 at most with a cutoff of 600 eV and exact projectors (6 holes, in r²SCAN). At the top of a tall species the holes' distance moved one by 0.11 eV. No thicker slab of a metal was tested. No shift of a surface species from a free molecule was checked against measurements, and such a one also has the error of the face's vacuum level. The lines are for this coverage, and include the field of the species in the other cells. In three PBEsol tests outside metals, a quarter of the coverage moved a line by 0.14 to 0.37 eV, or 14 to 27% of the species' change to the vacuum level. A line also depends on its structure: bonds 0.02 Å shorter moved one molecule's Hf 4f by 0.22 eV.", "substrate": {"about": "Its own lines are of a hole in a supercell of 128 atoms of the bulk crystal, at the slab's calculated lattice. The scales' crystals have lattices of their own, so even a pure metal's line can differ a little from the one that sets its scale.", "binding_energy_eV": {"Ni 2p3/2": {"r²SCAN": 852.87, "RPBE": 852.87, "PBEsol": 852.87}, "Al 2p3/2": {"r²SCAN": 72.42, "RPBE": 72.48, "PBEsol": 72.46}}, "clean_face's_work_function_eV": {"r²SCAN": 4.83, "RPBE": 4.62, "PBEsol": 4.81}, "work_function_with_the_species_in_r²SCAN_eV": 3.54}, "lines": [{"line": "Si 2p3/2", "atom": "Si1", "which_is": "Si in SiMe3(OH), bonded to O and 3 C", "atoms_like_it_with_itself": 1, "bond_lengths_ang": {"O": [1.72], "C": [1.85, 1.85, 1.86]}, "height_over_the_clean_face's_outermost_heavy_atom_ang": 3.6, "doubt": "With a hole in every cell the work function is under 2 eV, so the species probably draws too many electrons. In one such test, putting the holes twice as far apart cut those by 30%, and the line by 0.11 eV.", "binding_energy_eV": {"r²SCAN": 101.85, "RPBE": 101.81, "PBEsol": 101.74}, "shifts": [{"from": "free SiMe3(OH)'s Si bonded to O and 3 C", "eV": {"r²SCAN": 0.21, "RPBE": 0.04, "PBEsol": 0.09}, "initial-state_part_in_r²SCAN_eV": 1.82, "final-state_part_in_r²SCAN_eV": -1.61}], "in_r²SCAN": {"bader_charge_without_and_with_the_hole_e": [2.88, 2.13], "species'_gain_of_bader_electrons_with_the_hole": 0.4, "correction_for_the_hole's_images_already_included_eV": -0.2}}, {"line": "O 1s", "atom": "O2", "which_is": "O in SiMe3(OH), bonded to H and Si, and to Al of the surface", "atoms_like_it_with_itself": 1, "bond_lengths_ang": {"H": [0.97], "Si": [1.72], "surface Al": [1.97]}, "height_over_the_clean_face's_outermost_heavy_atom_ang": 2.1, "binding_energy_eV": {"r²SCAN": 533.16, "RPBE": 533.08, "PBEsol": 533.13}, "shifts": [{"from": "free SiMe3(OH)'s O bonded to H and Si", "eV": {"r²SCAN": -0.15, "RPBE": -0.34, "PBEsol": -0.2}, "initial-state_part_in_r²SCAN_eV": 2.67, "final-state_part_in_r²SCAN_eV": -2.82}], "in_r²SCAN": {"bader_charge_without_and_with_the_hole_e": [-1.54, -1.05], "species'_gain_of_bader_electrons_with_the_hole": 0.4, "correction_for_the_hole's_images_already_included_eV": -0.06}}, {"line": "C 1s", "atom": "C3", "which_is": "C in SiMe3(OH), bonded to 3 H and Si", "atoms_like_it_with_itself": 3, "bond_lengths_ang": {"H": [1.09, 1.09, 1.09], "Si": [1.85]}, "height_over_the_clean_face's_outermost_heavy_atom_ang": 3.7, "doubt": "With a hole in every cell the work function is under 2 eV, so the species probably draws too many electrons. In one such test, putting the holes twice as far apart cut those by 30%, and the line by 0.11 eV.", "binding_energy_eV": {"r²SCAN": 284.71, "RPBE": 284.81, "PBEsol": 284.72}, "shifts": [{"from": "free SiMe3(OH)'s C bonded to 3 H and Si", "eV": {"r²SCAN": -0.33, "RPBE": -0.41, "PBEsol": -0.38}, "initial-state_part_in_r²SCAN_eV": 1.28, "final-state_part_in_r²SCAN_eV": -1.61}], "in_r²SCAN": {"bader_charge_without_and_with_the_hole_e": [-0.81, -1.44], "species'_gain_of_bader_electrons_with_the_hole": 0.3, "range_of_the_like_atoms'_initial-state_shifts_from_this_one_eV": [0.0, 0.3], "correction_for_the_hole's_images_already_included_eV": -0.22}}, {"line": "Al 2p3/2", "atom": "Al4", "which_is": "surface Al bonded to 6 Ni and 2 Al, and to O of the species", "atoms_like_it_with_itself": 1, "bond_lengths_ang": {"Ni": [2.49, 2.49, 2.53, 2.53, 2.67, 2.67], "Al": [2.88, 2.88], "species O": [1.97]}, "height_over_the_clean_face's_outermost_heavy_atom_ang": 0.2, "binding_energy_eV": {"r²SCAN": 72.9, "RPBE": 72.94, "PBEsol": 72.92}, "shifts": [{"from": "the substrate's own line", "eV": {"r²SCAN": 0.48, "RPBE": 0.46, "PBEsol": 0.46}, "initial-state_part_in_r²SCAN_eV": 0.56, "final-state_part_in_r²SCAN_eV": -0.08}], "in_r²SCAN": {"bader_charge_without_and_with_the_hole_e": [1.77, 0.36], "correction_for_the_hole's_images_already_included_eV": 0.0}}], "agreement_of_the_functionals": {"shifts_whose_sign_they_agree_on": 3, "shifts_whose_sign_they_disagree_on": 0, "other_shifts_within_0.1_eV_of_zero_in_one_or_more": 1, "their_mean_span": "0.11 eV, or 39% of the shifts' mean size"}, "clean_face's_top_atoms'_binding_energies_in_r²SCAN_eV": ["Al bonded to 6 Ni and 4 Al, 0.0 Å deep: 72.25", "Al bonded to 8 Ni and 6 Al, 2.1 Å deep: 72.27"], "structure": {"about": "In Å, with z along the outward normal. The atoms with lines are numbered, and the rest of the species and the slab's nearest atoms follow.", "cell_ang": [[11.43, 0.0, 0.0], [-5.715, 8.082, 0.0], [0.0, 0.0, 23.0]], "atoms": ["Si1 0.00 0.00 0.00", "O2 -0.01 -0.86 -1.49", "C3 -1.53 1.04 0.04", "Al4 -0.01 -0.53 -3.44", "C -0.02 -1.34 1.28", "H -0.01 -0.92 2.29", "H 0.86 -1.99 1.20", "H -0.91 -1.97 1.20", "H -1.54 1.75 -0.79", "H -1.57 1.62 0.97", "H -2.43 0.44 -0.03", "C 1.55 1.01 0.05", "H 1.61 1.58 0.98", "H 2.44 0.38 -0.03", "H 1.58 1.72 -0.79", "H 0.02 -1.83 -1.43", "Ni -1.44 1.48 -3.82", "Ni 1.42 1.48 -3.82", "Ni -1.45 -2.57 -3.83", "Ni 1.43 -2.57 -3.83", "Ni -1.42 -0.55 -5.71", "Ni 1.40 -0.55 -5.71", "Al 2.86 -0.55 -3.64", "Al -2.88 -0.55 -3.64", "Al -0.01 1.47 -5.71", "Al -0.01 -2.57 -5.71", "Al -0.01 -4.58 -3.61", "Al 2.84 -4.59 -3.62", "Al -2.87 -4.59 -3.62"]}, "run_times": ["the ground state of a slab in VASP, in PBEsol and then RPBE and then r²SCAN (79 atoms): 1,731 s on 16 vCPUs (AMD EPYC).", "a core hole of a slab in VASP, in PBEsol and then RPBE and then r²SCAN, 4 runs (79 atoms): 886 to 2,265 s each on 16 vCPUs (AMD EPYC)."]}